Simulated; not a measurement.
{"material": "amorphous Ni₆₈W₂₁Ti₁₁", "family": "amorphous metals", "design": {"base": "Ni", "second": "Ti", "second_percent": 11, "third": "W", "third_percent": 21, "fourth": null, "fourth_percent": 0}, "nominal_atomic_percent": {"Ni": 68.0, "Ti": 11.0, "W": 21.0}, "method": "One cell of this glass, which learned potentials quenched from the melt and DFT then relaxed. One cell's values scatter about the glass's. So fast a quench leaves more disorder than a real glass has, and the composition may really crystallise or unmix. VASP then calculated the cells in r²SCAN at one k-point, without spin. A cell counts as relaxed if no force is over 0.15 eV/Å. For the moduli, our DFT code relaxed the atoms of this cell further, to a tolerance of 0.01 eV/Å, in r²SCAN at one k-point, at VASP's volume and with spin treated as in VASP. No atom moved by more than 0.02 Å. Our DFT code then relaxed the atoms again under each of six strains, at ±1%. A cell gives no moduli if an atom then moves by over 0.15 Å. One k-point is coarse for a metal, so a finer mesh could move the moduli either way. The moduli are Voigt's averages, an upper bound. Neighbours are counted within the mean of their solid-angle shells, and their means are over the atoms. The mean bond length averages each kind of bond's median. The formation energy is from the elements' crystals and molecules, whose runs had their own cutoff and k-meshes, with no correction.", "check_against_measurements": {"summary": "Against measurements on amorphous metals, this method's mean error, and its root-mean-square error in a change, were: density 3% high and 9% (31 cases); Young's modulus 9% low and 17% (58 cases, and 2 with no value). Over amorphous materials of all sorts, they were 1% high and 2% for 50 bond lengths, and 1% high and 13% for 53 coordination numbers. No formation energy or thermal conductivity was compared. Magnetisations were compared almost only for alloys rich in Fe, Co and Ni. The spins start parallel, so a dilute alloy can keep a moment here and really be no ferromagnet, as Co₄₅Y₅₅ did, with 0.12 T. Moduli for which DFT relaxed the atoms under strain, as here, weren't compared with measurements. In those that were, a learned potential proposed how the atoms shift, which relaxes them less fully, and so gives stiffer values. So this record's method is probably further below measured moduli, on average, than that comparison shows.", "properties": {"density": {"bar": "missed, with an error in a change of 9%, against a bar of 5.5% and 80% for predicting no change", "least_change_taken_as_resolved": "10%"}, "Young's modulus": {"bar": "unchecked", "least_change_taken_as_resolved": "22%"}}}, "atoms_in_the_cell": {"Ni": 68, "Ti": 11, "W": 21}, "density_g_per_cm3": 11.363, "youngs_modulus_gpa": 142.324, "mean_coordination": 12.02, "mean_bond_length_angstrom": 2.572, "formation_energy_ev_per_atom": -0.012, "bulk_modulus_gpa": 229.313, "shear_modulus_gpa": 50.955, "failures": [], "structure_from_the_learned_potential": {"cubic_cell_side_angstrom": 10.696, "positions_angstrom": {"Ni": [[0.241, 6.873, 10.593], [6.088, 3.981, 10.338], [2.32, 4.459, 8.898], [4.722, 9.134, 2.845], [9.617, 9.39, 7.361], [0.282, 2.206, 3.691], [0.331, 2.784, 0.951], [8.236, 9.796, 0.206], [8.689, 9.475, 2.466], [5.992, 6.057, 1.117], [2.039, 1.492, 2.189], [3.193, 4.779, 4.353], [2.893, 0.144, 6.591], [6.033, 1.724, 3.412], [1.083, 9.163, 6.175], [8.974, 2.664, 10.355], [7.929, 7.37, 4.766], [4.735, 2.076, 9.597], [6.292, 0.24, 10.102], [1.534, 0.188, 4.516], [5.517, 7.934, 4.945], [9.01, 6.485, 9.27], [10.011, 8.882, 9.725], [7.363, 3.667, 4.141], [5.795, 5.646, 3.838], [0.032, 8.719, 1.411], [8.493, 0.618, 6.344], [1.751, 7.148, 1.775], [3.794, 5.176, 1.974], [4.598, 8.123, 9.241], [8.442, 7.203, 7.125], [4.621, 1.905, 7.051], [3.123, 4.08, 6.674], [10.362, 7.326, 5.592], [6.251, 8.443, 0.349], [5.094, 3.469, 5.132], [1.083, 8.542, 3.779], [1.057, 6.195, 3.824], [7.008, 9.735, 4.119], [1.984, 8.942, 10.527], [4.643, 5.861, 5.855], [9.287, 2.627, 7.908], [0.829, 3.341, 7.298], [10.275, 5.412, 1.747], [1.749, 5.127, 0.482], [7.338, 9.169, 6.354], [0.384, 1.859, 9.347], [7.889, 4.456, 8.547], [4.966, 9.244, 6.917], [3.839, 0.591, 3.587], [6.035, 7.192, 7.26], [4.571, 1.412, 1.342], [8.958, 1.012, 1.4], [2.839, 8.4, 7.642], [4.334, 9.863, 0.448], [6.963, 2.144, 0.874], [2.386, 6.833, 9.551], [4.138, 5.325, 10.246], [8.179, 4.893, 0.338], [10.683, 0.022, 2.833], [1.009, 4.241, 5.167], [6.49, 0.343, 7.704], [2.563, 0.778, 10.548], [3.92, 6.175, 7.999], [9.686, 7.424, 3.123], [7.036, 2.26, 9.006], [3.789, 2.931, 2.964], [7.901, 5.669, 2.604]], "Ti": [[3.563, 6.994, 3.579], [5.477, 0.351, 5.401], [10.536, 4.45, 9.683], [2.055, 6.398, 6.159], [6.635, 7.778, 2.745], [2.419, 9.735, 2.154], [7.336, 8.837, 8.777], [3.103, 3.156, 0.369], [6.472, 6.272, 9.444], [2.632, 2.264, 5.116], [0.23, 0.197, 0.421]], "W": [[3.295, 9.11, 5.003], [0.278, 0.947, 6.653], [4.133, 10.5, 8.775], [8.467, 1.182, 3.807], [8.894, 0.458, 8.966], [8.956, 3.337, 2.235], [0.397, 7.437, 8.094], [9.527, 2.952, 5.476], [5.918, 3.855, 2.162], [7.052, 2.645, 6.539], [9.56, 9.533, 4.839], [1.521, 4.058, 2.714], [8.606, 7.367, 0.778], [9.935, 5.211, 7.049], [3.959, 7.454, 0.808], [1.223, 10.169, 8.518], [6.525, 10.589, 1.827], [9.489, 5.299, 4.39], [2.564, 2.03, 8.298], [5.258, 4.15, 7.939], [7.146, 5.244, 6.086]]}}, "structure_relaxed_by_dft": {"cubic_cell_side_angstrom": 10.698, "positions_angstrom": {"Ni": [[0.204, 6.848, 10.606], [6.201, 3.987, 10.34], [2.247, 4.438, 8.918], [4.74, 9.192, 2.924], [9.622, 9.31, 7.343], [0.288, 2.177, 3.703], [0.286, 2.81, 0.974], [8.243, 9.867, 0.162], [8.694, 9.462, 2.442], [5.976, 6.037, 1.141], [2.009, 1.473, 2.175], [3.188, 4.78, 4.357], [2.944, 0.134, 6.547], [6.035, 1.669, 3.422], [1.106, 9.153, 6.2], [8.915, 2.717, 10.343], [8.022, 7.503, 4.724], [4.727, 2.136, 9.625], [6.26, 0.258, 10.109], [1.539, 0.146, 4.527], [5.577, 7.886, 4.975], [8.996, 6.558, 9.224], [10.002, 8.861, 9.708], [7.306, 3.672, 4.063], [5.681, 5.587, 3.766], [0.058, 8.712, 1.385], [8.5, 0.627, 6.382], [1.78, 7.127, 1.712], [3.737, 5.153, 1.956], [4.62, 8.094, 9.243], [8.395, 7.181, 7.089], [4.628, 1.918, 7.125], [3.122, 4.06, 6.697], [10.374, 7.377, 5.621], [6.29, 8.425, 0.337], [5.065, 3.424, 5.139], [1.089, 8.525, 3.768], [1.068, 6.18, 3.784], [7.017, 9.779, 4.125], [2.016, 8.927, 10.473], [4.613, 5.866, 5.868], [9.271, 2.659, 7.901], [0.799, 3.362, 7.287], [10.273, 5.395, 1.768], [1.677, 5.047, 0.482], [7.339, 9.196, 6.362], [0.407, 1.986, 9.423], [7.855, 4.506, 8.458], [5.0, 9.211, 6.933], [3.797, 0.619, 3.663], [6.02, 7.112, 7.346], [4.559, 1.364, 1.387], [9.053, 1.045, 1.37], [2.858, 8.38, 7.706], [4.37, 9.84, 0.486], [6.989, 2.098, 0.915], [2.414, 6.784, 9.681], [4.162, 5.222, 10.24], [8.24, 4.975, 0.331], [0.007, 0.022, 2.827], [0.983, 4.237, 5.16], [6.512, 0.358, 7.727], [2.602, 0.732, 10.571], [3.822, 6.148, 8.001], [9.719, 7.418, 3.076], [7.028, 2.255, 8.992], [3.758, 2.92, 2.979], [7.873, 5.684, 2.622]], "Ti": [[3.547, 7.013, 3.538], [5.447, 0.368, 5.422], [10.444, 4.485, 9.652], [2.048, 6.402, 6.103], [6.585, 7.746, 2.778], [2.462, 9.699, 2.158], [7.343, 8.88, 8.761], [3.047, 3.095, 0.363], [6.469, 6.288, 9.506], [2.612, 2.258, 5.179], [0.307, 0.175, 0.401]], "W": [[3.305, 9.035, 5.047], [0.276, 0.989, 6.659], [4.139, 10.507, 8.781], [8.476, 1.198, 3.794], [9.081, 0.478, 8.954], [8.961, 3.331, 2.275], [0.492, 7.438, 8.144], [9.476, 2.981, 5.466], [5.841, 3.784, 2.098], [7.056, 2.733, 6.511], [9.589, 9.584, 4.838], [1.512, 4.035, 2.735], [8.586, 7.429, 0.774], [9.943, 5.248, 7.036], [4.01, 7.447, 0.807], [1.229, 10.231, 8.488], [6.547, 10.553, 1.815], [9.466, 5.352, 4.408], [2.522, 1.988, 8.269], [5.285, 4.182, 7.906], [7.161, 5.291, 5.925]]}}, "run_times": ["tight r²SCAN relaxation in our DFT code, 5 runs (100 atoms): 26 to 45 s each on 16 vCPUs (AMD EPYC).", "r²SCAN relaxations in our DFT code at a strain of each sign, 20 runs (100 atoms): 57 to 167 s each on 16 vCPUs (AMD EPYC, Intel Xeon)."]}